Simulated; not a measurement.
{"series": "on hydroxylated monoclinic ZrO₂(-111), with 2.3 terminal OH, 2.3 bridging OH and 2.3 H₂O per nm²: a precursor of Si binds at O–H and loses Cl as HCl", "what_changes": "the rest of the precursor", "about": "These values are gathered from the members' own records, and the series may have further members that aren't given here. A pair of members is compared in the methods that have both. The methods disagree on it if two put it in opposite orders, each by more than any stated margin, and it's otherwise too close to tell if one is within that margin. Signs are counted likewise. A percentage is null where the mean size is within the margin. Agreement between methods doesn't show that they're right.", "quantities": [{"quantity": "the saddle's energy from the gas, in eV", "methods_and_checks": ["Plane-wave PAW DFT on slabs in VASP 6.6.1, with no zero-point terms. A learned potential proposed the structures, r²SCAN+rVV10 converged them, and any other method is a single point on those. This sort of step missed our check against measurements. Against 4 measured apparent activation energies, of silanes with silica's OH and of water with Al–CH₃, with zero-point terms added, r²SCAN+rVV10 was off by 0.27 eV on average (31% of their mean size), and too low in 2. On the same structures the error was 0.26 eV (30%) in HSE06-D3(BJ), 0.28 eV (33%) in rev-vdW-DF2, 0.48 eV (56%) in RPBE. Of 5 differences over 0.3 eV between those cases, r²SCAN+rVV10 had the right sign in 3, and was off by 0.45 eV (55%) on average. One reference was measured in supercritical CO₂, and one is our slope through two measured rates. No barrier of a metal precursor, or on a nitride, was checked. As a rough test of energies, one molecule's ligand exchanges in r²SCAN+rVV10 released this share of a whole cycle's measured heat, which includes the film's condensation: 72% for Al₂O₃. These checks, and any counts of repeated searches, are from calculations in our DFT code, another code. On our DFT code's structures for 81 cases, VASP's barriers and energies differed from that code's by a mean 0.016 eV in r²SCAN+rVV10 (1.4% of their mean size), by 0.009 eV or less in HSE06-D3(BJ) and RPBE (under 1%), and by 0.031 eV in rev-vdW-DF2 (3%). In the 38 quickest of 64 cases that were repeated whole, r²SCAN+rVV10's values differed by a median 0.013 eV (1%). But three of those searches ended with another path or site, and had values up to fourfold, or 1.5 eV, apart. RPBE has no dispersion term, so can put a state that dispersion binds, as it does a large adsorbed molecule, far too high. The methods' agreement is therefore also counted without it."], "members": [{"member": "SiCl₄", "note": "Its own record lists a doubt.", "r²SCAN+rVV10": -0.22, "HSE06-D3(BJ)": -0.33, "rev-vdW-DF2": -0.09, "RPBE": 1.44}, {"member": "SiH₂Cl₂", "note": "Its own record lists a doubt. Its barrier is out of a deeper well, in which a ligand has passed to the surface.", "r²SCAN+rVV10": -0.53, "HSE06-D3(BJ)": -0.64, "rev-vdW-DF2": -0.37, "RPBE": 0.66}, {"member": "Si₂Cl₆", "note": "Only a later part of the step has a saddle."}], "agreement": {"margin": 0.03, "all methods but RPBE": {"on_each_member's_sign": {"agree": 2, "disagree": 0}, "on_each_pair's_order": {"agree": 1, "disagree": 0}}, "all methods": {"on_each_member's_sign": {"agree": 0, "disagree": 2}, "on_each_pair's_order": {"agree": 1, "disagree": 0}}, "HSE06-D3(BJ) against r²SCAN+rVV10": {"on_each_member's_sign": {"agree": 2, "disagree": 0}, "on_each_pair's_order": {"agree": 1, "disagree": 0}, "mean_difference": -0.11, "mean_absolute_difference_as_percent_of_the_mean_size": 29.3, "mean_absolute_difference_in_changes_between_members_as_percent_of_their_mean_size": 0.0}, "rev-vdW-DF2 against r²SCAN+rVV10": {"on_each_member's_sign": {"agree": 2, "disagree": 0}, "on_each_pair's_order": {"agree": 1, "disagree": 0}, "mean_difference": 0.145, "mean_absolute_difference_as_percent_of_the_mean_size": 38.7, "mean_absolute_difference_in_changes_between_members_as_percent_of_their_mean_size": 9.7}, "RPBE against r²SCAN+rVV10": {"on_each_member's_sign": {"agree": 0, "disagree": 2}, "on_each_pair's_order": {"agree": 1, "disagree": 0}, "mean_difference": 1.42, "mean_absolute_difference_as_percent_of_the_mean_size": 380.0, "mean_absolute_difference_in_changes_between_members_as_percent_of_their_mean_size": 151.6}}}, {"quantity": "the adsorption energy, in eV", "methods_and_checks": ["Plane-wave PAW DFT on slabs in VASP 6.6.1, with no zero-point terms. A learned potential proposed the structures, r²SCAN+rVV10 converged them, and any other method is a single point on those. This sort of step missed our check against measurements. Against 4 measured apparent activation energies, of silanes with silica's OH and of water with Al–CH₃, with zero-point terms added, r²SCAN+rVV10 was off by 0.27 eV on average (31% of their mean size), and too low in 2. On the same structures the error was 0.26 eV (30%) in HSE06-D3(BJ), 0.28 eV (33%) in rev-vdW-DF2, 0.48 eV (56%) in RPBE. Of 5 differences over 0.3 eV between those cases, r²SCAN+rVV10 had the right sign in 3, and was off by 0.45 eV (55%) on average. One reference was measured in supercritical CO₂, and one is our slope through two measured rates. No barrier of a metal precursor, or on a nitride, was checked. As a rough test of energies, one molecule's ligand exchanges in r²SCAN+rVV10 released this share of a whole cycle's measured heat, which includes the film's condensation: 72% for Al₂O₃. These checks, and any counts of repeated searches, are from calculations in our DFT code, another code. On our DFT code's structures for 81 cases, VASP's barriers and energies differed from that code's by a mean 0.016 eV in r²SCAN+rVV10 (1.4% of their mean size), by 0.009 eV or less in HSE06-D3(BJ) and RPBE (under 1%), and by 0.031 eV in rev-vdW-DF2 (3%). In the 38 quickest of 64 cases that were repeated whole, r²SCAN+rVV10's values differed by a median 0.013 eV (1%). But three of those searches ended with another path or site, and had values up to fourfold, or 1.5 eV, apart. RPBE has no dispersion term, so can put a state that dispersion binds, as it does a large adsorbed molecule, far too high. The methods' agreement is therefore also counted without it."], "members": [{"member": "SiCl₄", "note": "Its own record lists a doubt. In its adsorbed state a bond of the surface's own has already changed.", "r²SCAN+rVV10": -1.51, "HSE06-D3(BJ)": -1.67, "rev-vdW-DF2": -1.19, "RPBE": 0.81}, {"member": "SiH₂Cl₂", "note": "Its value was withheld."}, {"member": "Si₂Cl₆", "note": "Its own record lists a doubt. Its path starts with one bond already parted, for which no saddle was located. Its barrier is out of a deeper well, in which a ligand has passed to the surface.", "HSE06-D3(BJ)": -0.83, "rev-vdW-DF2": -0.56, "RPBE": 0.36}]}, {"quantity": "the reaction energy, in eV"}]}